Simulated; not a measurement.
{"formula": "Ca2TaPt3Si4", "space_group": "P-4m2", "property": "optical response and colour of a metal", "method": {"name": "r²SCAN", "program": "dft", "known_error": "In our tests on 21 metals, its reflectance near 633 nm missed the measured one by 4 percentage points in the median, but by 19 to 28 in copper, TiN and AuAl₂, and in an earlier test by 38 in VN."}, "notes": ["The spectrum is that of independent particles, without local fields or spin–orbit coupling. The free electrons' damping isn't calculated, but taken as 0.1 eV. The transitions between bands are smeared by 0.1 eV, and their lifetimes, which would smooth peaks and dips, are left out.", "A reflectance is a flat surface's at normal incidence, and the colour is that of its mirror reflection in daylight. They and ε are means over polarisations. The film is free-standing and has that mean ε, and the sunlight is AM1.5G. The sphere is far smaller than the wavelength, and a value for a range is a mean over photon energy.", "The lowest plasmon is taken as the first energy at which ε₁ rises through zero with an ε₂ under 2, or under 5 if that zero is sharp. The strongest peak of energy loss can lie far higher. Over 8 eV ε₁ often grazes zero, so the plasmon can be many eV wide, and another zero could have counted. Its energy hasn't been tested against measurement."], "structure": {"cell": {"a": 4.11, "c": 10.591}, "sites": [["Ca", "2g", 0, 0.5, 0.2573], ["Ta", "1a", 0, 0, 0], ["Pt", "1b", 0.5, 0.5, 0], ["Pt", "2g", 0, 0.5, 0.6218], ["Si", "1c", 0.5, 0.5, 0.5], ["Si", "1d", 0, 0, 0.5], ["Si", "2g", 0, 0.5, 0.8547]], "relaxed_in": "r²SCAN", "starting_structure": "a calculated one from the Alexandria database"}, "values": {"unscreened_plasma_energy_of_free_electrons_eV": 3.55, "least_unscreened_plasma_energy_over_polarisations_eV": 1.34, "polarisation_of_plasmon_and_onset": "across c", "lowest_plasmon_eV": 17.6, "interband_onset_eV": null, "reflectance_percent": {"450 nm": 48, "550 nm": 56, "633 nm": 54, "650 nm": 56}, "permittivity_at_633_nm": {"ε1": -0.8, "ε2": 19}, "interband_ε2": {"0.5 eV": 45, "0.75 eV": 34, "1 eV": 25, "1.25 eV": 28, "1.5 eV": 20, "2 eV": 18, "3 eV": 9.3, "5 eV": 8.2}, "plasmonic_quality_−ε1/ε2_at_633_nm": 0.04, "colour_CIELAB": {"L*": 79, "a*": -4, "b*": 5, "C*": 6}, "sunlight_absorbed_by_an_opaque_piece_percent": 43, "daylight_through_a_10_nm_film_percent": 24, "width_of_hyperbolic_range_eV": 0.0, "absorption_of_a_small_sphere_in_water_um2_per_um3": {"400 to 700 nm": 20, "700 to 1350 nm": 5.4}, "mean_interband_ε2_from_800_to_2500_nm": 29}, "ground_state": {"method": "r²SCAN", "program": "dft", "energy_above_hull_meV_per_atom": 72, "magnetic_order": "none"}, "notes_on_the_results": {"notes": ["The free electrons' plasma energy is 3.55 eV (4.2 across c and 1.3 along c). The plasmon is given for light polarised across c, where the crystal conducts best. That polarisation's ε₁ first rises through zero at 3.52 eV, but with an ε₂ of 6.7 that is too damped to count as a plasmon. The lowest zero that is sharp, or has little loss, is the plasmon at 17.60 eV.", "Up to 8 eV, the mean ε₂ of the transitions between bands has a local peak of 8.8 at 5.2 eV. For light polarised across c, the ε₂ of the transitions between bands is already over 1 at 0.3 eV, the lowest energy that is looked at, so no onset is given. A clear window, in which it stays under 1 just above the plasmon, is looked for only where the plasmon lies under 5 eV.", "At 633 nm, by axis, ε is −3.0 + 15i across c and 3.6 + 27i along c. Depending on the polarisation, it reflects 53% across c and 56% along c, a contrast of 3 points.", "The absorption of a small sphere of it in water has no strong, clear peak between 0.5 and 5 eV, but rises to 42 μm² per μm³ by 5 eV. The sphere's plasmon needs ε₁ near −3.5 and a small ε₂.", "From 0.3 eV, the lowest energy that is looked at, to 2.16 eV, ε₁ is negative for one polarisation and positive for another, and that is the widest of several such stretches. But to count as hyperbolic it has to be larger in size than ε₂ in both, and no such range is 0.05 eV wide. Within that stretch it comes nearest at 0.60 eV, where ε is −41 + 48i across c and 25 + 32i along c."]}, "run_times": {"this_property": ["r²SCAN single point with independent-particle optics (10 atoms, 324 k-points, 162-point k-mesh for the optics, 136 bands, k·p interpolation between the k-points): 3.0 min on 4 vCPUs (Intel Xeon)."]}}